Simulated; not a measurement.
{"formula": "NdPt4Ge12", "space_group": "Im-3", "property": "Bader charges", "method": {"name": "r²SCAN, with Bader's analysis of the density", "program": "our DFT code", "known_error": "In our tests on ten compounds of lanthanides with 4f in the core, our DFT code's charge on the lanthanide was 0.03 to 0.08 e higher than VASP's, and no other element's differed by more."}, "notes": ["A Bader charge is not an oxidation state: in a salt it's usually smaller, and in an alloy it also counts how the atoms share the space.", "Our own script averages the atoms' charges, and gives any maximum of the density on a bond between two like atoms of a non-metal or metalloid to those atoms.", "Electrons between the atoms, as in an electride, count as an atom's unless the density has a maximum there.", "The values leave out spin–orbit coupling.", "The remaining notes are on the crystal's structure and ground state.", "Nd is calculated as trivalent, with its 4f electrons held in the core, so their moment and levels are left out. Its PAW file is pslibrary's, regenerated with an added f projector that was set by agreement with VASP.", "The ground state's values with spin–orbit coupling are our DFT code's without it, plus the changes that VASP finds in r²SCAN, since our DFT code can't add it with our PAW files that hold 4f electrons in the core."], "values": {"mean_charges_e": {"Nd": 1.67, "Pt": -1.01, "Ge": 0.2}, "mean_basin_volumes_Å3": {"Nd": 21.0, "Pt": 22.1, "Ge": 17.8}}, "structure": {"cell": {"a": 8.647}, "sites": [["Nd", "2a", 0, 0, 0], ["Pt", "8c", 0.25, 0.25, 0.25], ["Ge", "24g", 0, 0.1505, 0.3546]], "relaxed_in": "r²SCAN", "starting_structure": "a calculated one from the Materials Project"}, "ground_state": {"method": "r²SCAN", "program": "our DFT code", "energy_above_hull_meV_per_atom": 31, "magnetic_order_without_4f_moments": "none"}, "run_times": {"this_property": ["Our DFT code, r²SCAN single point with Bader charges (17 atoms, 256 k-points): 42 s on 4 vCPUs (AMD EPYC)."]}}